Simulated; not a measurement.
{"formula": "Y3ONSe2", "space_group": "C2/m", "property": "orbital make-up of the electronic states", "method": {"name": "r²SCAN, with Löwdin's projections of the states", "program": "our DFT code", "known_error": "In our tests on 61 crystals, our DFT code and VASP agreed within 0.05 eV on a centre and 1 point on a share nine times in ten, but another choice of orbitals often changes a share by 10 to 60% of itself, and typically moves a centre by 0.1 eV, or by 0.3 for an early metal's d and 0.7 for a metal's p."}, "notes": ["Our DFT code projects the states on free atoms' orbitals, made orthogonal by Löwdin's method, and our own script averages over energy, so counts and shares are approximate.", "A shell's centre is the mean energy of the middle 80% of its filled states, over all its element's atoms, and its marks are the means around their 10% and 90% points. Its count includes its share of the bonds, so a formally empty shell has one too.", "What a shell has below the lowest energy that is counted, as in the 2s bands of N, O and F, is left out, so its count can be short.", "Energies are from the valence-band top, and states are counted down to −12 eV. A shell may have gaps between its marks, so its centre is a mean and needn't be a level. Weight in a distant band can pull a mark far out, and the centre too.", "The shares of the highest filled and the lowest empty state are means over any states that are degenerate with them. Those within 0.3 eV can differ, since a flatter band nearby can outweigh that state.", "The rest of the states lies in shells that aren't named, such as most elements' outer s, or in no orbital, as between the atoms. Most metals' empty p shells aren't projected on, so their neighbours' counts and shares take in part of that weight.", "The d shell of Y is wide enough to take in part of the neighbours' states, so its weight in the filled states can be too high.", "These states are calculated without spin–orbit coupling, which would split Se 4p.", "The remaining notes are on the crystal's structure and ground state.", "The gap in r²SCAN is typically 20 to 30% too narrow, by our tests."], "structure": {"cell": {"a": 15.497, "b": 3.902, "c": 9.721, "beta": 98.17}, "sites": [["Y", "4i", 0.0478, 0, 0.2573], ["Y", "4i", 0.1939, 0, 0.6751], ["Y", "4i", 0.393, 0, 0.0564], ["O", "4i", 0.4622, 0, 0.8627], ["N", "4i", 0.0948, 0, 0.8103], ["Se", "4i", 0.2145, 0, 0.1495], ["Se", "4i", 0.3695, 0, 0.5301]], "relaxed_in": "r²SCAN", "starting_structure": "a calculated one, made by putting other elements into a structure from the Materials Project or the Crystallography Open Database and relaxing it with the learned potential PET-OMat"}, "values": {"filled_shells": {"Y 4d": {"electrons_per_atom": 1.6, "centre_eV": -2.43, "lower_mark_eV": -8.3, "upper_mark_eV": -0.9}, "O 2p": {"electrons_per_atom": 4.9, "centre_eV": -3.05, "lower_mark_eV": -3.9, "upper_mark_eV": -1.4}, "N 2p": {"electrons_per_atom": 4.1, "centre_eV": -1.12, "lower_mark_eV": -2.4, "upper_mark_eV": -0.4}, "Se 4p": {"electrons_per_atom": 4.8, "centre_eV": -1.84, "lower_mark_eV": -3.2, "upper_mark_eV": -0.5}}, "shares_within_0.3_eV_of_the_valence_band_top_percent": {"Se 4p": 61, "N 2p": 24, "Y 4d": 8, "O 2p": 5, "the rest": 2}, "shares_within_0.3_eV_of_the_conduction_band_bottom_percent": {"Y 4d": 80, "Se 4p": 7, "N 2p": 2, "O 2p": 2, "the rest": 8}, "shares_of_the_highest_filled_state_percent": {"Se 4p": 41, "N 2p": 37, "O 2p": 12, "Y 4d": 8, "the rest": 2}, "shares_of_the_lowest_empty_state_percent": {"Y 4d": 80, "Se 4p": 9, "N 2p": 4, "O 2p": 1, "the rest": 6}}, "ground_state": {"method": "r²SCAN", "program": "our DFT code", "energy_above_hull_meV_per_atom": 2, "magnetic_order": "none"}, "run_times": {"this_property": ["Our DFT code, r²SCAN single point with density of states (14 atoms, 147 k-points, 1,350-point k-mesh for the density of states): 48 s on 16 vCPUs (AMD EPYC)."]}}